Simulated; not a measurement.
{"formula": "Ag3TaS4", "space_group": "P-43m", "property": "core-level binding energy in X-ray photoemission", "of": {"line": "Ta 4f7/2"}, "method": {"name": "HSE06 without the valence electrons' spin–orbit coupling, with a core electron taken out of one atom in a supercell of 32 atoms, and the valence electrons relaxed (ΔSCF)", "program": "dft", "known_error": "In our tests without moments, this calculation in HSE06 put 15 measured lines of elements past Ti too low by 0.4 to 2.8 eV, so only differences between one element's crystals should be set against measurements."}, "notes": ["The hole leaves the supercell charged. The DFT code adds 0.48 eV for its periodic images, with the electrons' permittivity of 4.6 that it gives in r²SCAN.", "Counted from the valence band's top, an energy tells as much of that top as of the atom's charge, and a spectrum that is counted from the Fermi level would lie higher.", "By the DFT code's own estimate, its PAW data for the atom with the hole could move these energies by up to 0.25 eV.", "The energies are the calculation's own, with no measured line to set their scale. In the supercell, the DFT code's search for a lower state of the electrons was off. Satellites, vibrations and surfaces are left out.", "The remaining notes are on the crystal's structure and ground state.", "r²SCAN+rVV10 puts Cu's and Ag's filled d levels too high, so such a compound's gap is typically 0.6 to 1.1 eV too narrow, and can close."], "structure": {"cell": {"a": 6.015}, "sites": [["Ag", "3c", 0, 0.5, 0.5], ["Ta", "1b", 0.5, 0.5, 0.5], ["S", "4e", 0.2762, 0.2762, 0.2762]], "relaxed_in": "r²SCAN+rVV10", "starting_structure": "a calculated one, made by putting other elements into a structure from the Materials Project or the Crystallography Open Database and relaxing it with the learned potential PET-OMat"}, "values": {"binding_energy_from_the_valence_band_top_eV": 23.47, "counted_from": "the valence band's top"}, "ground_state": {"method": "r²SCAN+rVV10", "program": "dft", "energy_above_hull_meV_per_atom": 34, "magnetic_order": "none"}, "notes_on_the_results": {"notes": ["The same calculation in plain r²SCAN gives 24.30 eV. Part of that difference is the core's own, and alike in all of the element's crystals."]}, "run_times": {"this_property": ["HSE06 single point (8 atoms, 32 k-points): 16 s on 16 vCPUs (Intel Xeon).", "r²SCAN DFPT permittivity and Born charges with their ground state (8 atoms, 5×5×5 k-mesh, further k-points of its own for the field's response): 20 s on 4 vCPUs (AMD EPYC).", "pydefect, image-charge correction: 3 s on 4 vCPUs (AMD EPYC).", "HSE06 ΔSCF core-level binding energy from a ground state and a spin-polarised core-hole run (32 atoms, 2×2×2 k-mesh): 8.1 min on 16 vCPUs (AMD EPYC).", "r²SCAN+rVV10 single point (8 atoms, 32 k-points): 6 s on 4 vCPUs (AMD EPYC).", "r²SCAN single point (8 atoms, 32 k-points): 7 s on 4 vCPUs (AMD EPYC).", "r²SCAN ΔSCF core-level binding energy from a ground state and a spin-polarised core-hole run (32 atoms, 2×2×2 k-mesh): 23 s on 16 vCPUs (AMD EPYC).", "Together these used 2.4 vCPU-hours."]}}